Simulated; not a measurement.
{"material": "Pb(111) on Ta-ended TaN(0001) (ε-TaN structure)", "family": "metal films on conducting carbides and nitrides", "design": {"metal": "Pb(111)", "substrate": "epsilon-TaN(0001):Ta"}, "interface": "Pb(111) on Ta-ended TaN(0001) (ε-TaN structure)", "metal_structure": "fcc", "model": "A clean film on a clean face, at 0 K. It is strained to a common cell with at least six of its atoms to a layer, and never to a smaller one or a multiple of that, even where the two lattices match, so it usually meets the face at many different sites. The work of adhesion is the work to part them, or twice the metal's surface energy if that is less. The contact angle follows from it by the Young–Dupré equation.", "method": "r²SCAN+rVV10 with PAW at 450 eV, in the DFT code. The learned potential PET-MAD searched for the face's reconstruction and the film's placing, and DFT relaxed the lowest that it found, with the ceramic's lower half held and the film's outer layers rigid. There is no dipole correction. Each material's crystal and surface energy, and an insulator's band edges, were calculated once beforehand, and aren't among this design's timed runs.", "check_against_measurements": {"summary": "The work of adhesion was compared with published wetting, mostly read at second hand (Samsonov 1980, Xiao 1996, Nicholas 1998, Frage 2002, and others). Nearly all is of liquid drops, whose works were divided by 0.78, the median ratio of the liquids' measured tensions to the calculated surface energies. Only six pairs on these crystals were scored, too few for a verdict. Changes between Ag, Cu, Co and Ni on TiN were 0.89 J/m² off, against 1.68 for predicting none. The one change of substrate was 2.7 J/m² off, against a single doubtful angle for Co on ZrN, so the least change is supported only for a change of metal. On TiN and TiC, Ag, Cu, Co and Sn came out 0.5 to 1.2 J/m² too high. Pairs that reacted in the laboratory or were disputed were left out, though some are allowed here, such as Co on TiC. The angle was not scored, and the height is unchecked. Those six are all on the rock salt structure. Two that were found later, Cu on Mo₂C and Ag on Ti₂SnC, were missed by 0.1 and 0.2 J/m². The second was calculated to wet fully, so its value is just twice silver's surface energy. The other structures are unchecked, as are films of Sb, Bi and compounds.", "properties": {"work of adhesion": {"bar": "missed, with an error in a change of 1.30 J/m² where at most 0.45 was allowed, on 4 independent changes where 8 were needed", "least_change_taken_as_resolved": "1.5 J/m²"}}}, "warnings": ["This face's ending names its highest atoms, or an ionic crystal's highest cation, which needn't make up its whole outer plane."], "work_of_adhesion_J_per_m2": 0.93, "work_to_part_J_per_m2": 3.05, "work_to_part_before_sides_relax_J_per_m2": 3.56, "work_to_part_by_PET_MAD_J_per_m2": 2.97, "given_back_as_sides_relax_J_per_m2": {"film": 0.47, "ceramic": 0.04}, "contact_angle_degrees": 0, "metal_surface_energy_J_per_m2": 0.47, "ceramic_surface_energy_mean_of_both_faces_J_per_m2": 3.96, "first_layer_above_highest_ceramic_atom_angstrom": 2.24, "first_layer_to_nearest_ceramic_atom": {"Pb–Ta": {"least_angstrom": 2.83, "mean_angstrom": 2.94, "film_atoms": 9, "film_atoms_near_the_least": 9, "near_means_within_angstrom": 0.35}, "Pb–N": {"least_angstrom": 3.48, "mean_angstrom": 3.93, "film_atoms": 9, "film_atoms_near_the_least": 3, "near_means_within_angstrom": 0.35}}, "in_the_top_angstrom_of_a_cell_of_the_bare_face": "2 Ta", "area_angstrom2": 93.3, "film_principal_strains": [-0.0125, -0.0125], "angle_as_laid_between_film_shortest_in_plane_bond_and_face_shortest_repeat_degrees": 0.0, "k_mesh": [3, 3, 1], "crystals": ["TaN is indexed in P-62m, with a = 5.189 Å, c = 2.904 Å, as DFT relaxed it. It started from the Crystallography Open Database's entry 2106407, which PET-MAD relaxed first."], "structure_relaxed_by_PET_MAD": {"cell_angstrom": [[10.378, 0.0, 0.0], [-5.189, 8.988, 0.0], [0.0, 0.0, 29.617]], "elements": ["Ta", "Ta", "Ta", "Ta", "N", "N", "N", "N", "N", "N", "N", "N", "N", "N", "N", "N", "Ta", "Ta", "Ta", "Ta", "Ta", "Ta", "Ta", "Ta", "Ta", "Ta", "Ta", "Ta", "N", "N", "N", "N", "N", "N", "N", "N", "N", "N", "N", "N", "Ta", "Ta", "Ta", "Ta", "Ta", "Ta", "Ta", "Ta", "Ta", "Ta", "Ta", "Ta", "N", "N", "N", "N", "N", "N", "N", "N", "N", "N", "N", "N", "Ta", "Ta", "Ta", "Ta", "Ta", "Ta", "Ta", "Ta", "Pb", "Pb", "Pb", "Pb", "Pb", "Pb", "Pb", "Pb", "Pb", "Pb", "Pb", "Pb", "Pb", "Pb", "Pb", "Pb", "Pb", "Pb", "Pb", "Pb", "Pb", "Pb", "Pb", "Pb", "Pb", "Pb", "Pb", "Pb", "Pb", "Pb", "Pb", "Pb", "Pb", "Pb", "Pb", "Pb"], "positions_angstrom": [[5.189, 8.987, 5.5], [7.783, 4.494, 5.5], [-0.0, 8.987, 5.5], [2.594, 4.494, 5.5], [-3.256, 8.987, 5.515], [-0.662, 4.494, 5.515], [1.933, 8.987, 5.515], [4.527, 4.494, 5.515], [1.628, 2.819, 5.515], [-0.967, 7.313, 5.515], [6.816, 2.819, 5.515], [4.222, 7.313, 5.515], [9.411, 1.674, 5.515], [6.817, 6.168, 5.515], [4.222, 1.674, 5.515], [1.628, 6.168, 5.515], [-0.0, 2.996, 6.701], [-2.595, 7.49, 6.701], [5.189, 2.996, 6.701], [2.594, 7.49, 6.701], [2.594, 1.498, 6.701], [-0.0, 5.992, 6.701], [7.783, 1.498, 6.701], [5.189, 5.992, 6.701], [0.0, 0.0, 8.281], [-2.594, 4.494, 8.281], [5.189, 0.0, 8.281], [2.594, 4.494, 8.281], [2.038, 0.0, 8.281], [-0.557, 4.494, 8.281], [7.227, 0.0, 8.281], [4.632, 4.494, 8.281], [1.576, 2.729, 8.281], [-1.019, 7.223, 8.281], [6.765, 2.729, 8.281], [4.17, 7.223, 8.281], [-1.019, 1.765, 8.281], [-3.613, 6.259, 8.281], [4.17, 1.765, 8.281], [1.576, 6.259, 8.281], [-0.003, 3.002, 9.74], [-2.588, 7.486, 9.739], [5.19, 2.995, 9.685], [2.587, 7.484, 9.739], [2.588, 1.494, 9.704], [-0.001, 5.993, 9.762], [7.788, 1.495, 9.709], [5.189, 5.998, 9.705], [5.188, 8.985, 11.254], [7.785, 4.488, 11.264], [-0.003, 8.988, 11.263], [2.595, 4.496, 11.256], [-3.162, 8.99, 11.193], [-0.554, 4.496, 11.265], [2.036, 8.982, 11.188], [4.626, 4.488, 11.118], [1.57, 2.735, 11.181], [-1.024, 7.224, 11.268], [6.76, 2.738, 11.125], [4.174, 7.229, 11.196], [9.365, 1.754, 11.201], [6.777, 6.258, 11.186], [4.182, 1.761, 11.118], [1.575, 6.261, 11.263], [0.007, 2.956, 12.653], [-2.641, 7.508, 12.656], [5.181, 2.998, 12.525], [2.628, 7.514, 12.656], [2.629, 1.518, 12.542], [0.002, 5.998, 12.691], [7.752, 1.519, 12.556], [5.19, 5.952, 12.545], [3.563, 9.958, 15.183], [7.178, 4.186, 14.414], [10.397, 9.641, 14.396], [5.1, 7.137, 15.126], [13.462, 4.184, 14.388], [6.762, 9.924, 15.106], [11.985, 6.949, 15.407], [10.286, 4.127, 15.39], [8.723, 6.977, 15.397], [4.262, 11.459, 18.348], [7.776, 5.462, 18.348], [0.772, 11.526, 18.341], [6.076, 8.475, 18.414], [4.384, 5.528, 18.063], [7.785, 11.394, 18.032], [2.578, 8.531, 18.375], [11.356, 5.404, 18.398], [9.537, 8.482, 18.333], [11.143, 3.534, 21.257], [9.413, 6.53, 21.257], [7.684, 3.534, 21.257], [7.684, 9.526, 21.257], [5.954, 6.53, 21.257], [4.224, 3.534, 21.257], [4.224, 9.526, 21.257], [2.495, 6.53, 21.257], [0.765, 9.526, 21.257], [2.495, 10.524, 24.117], [5.954, 4.532, 24.117], [9.413, 10.524, 24.117], [4.224, 7.528, 24.117], [12.873, 4.532, 24.117], [5.954, 10.524, 24.117], [11.143, 7.528, 24.117], [9.413, 4.532, 24.117], [7.684, 7.528, 24.117]]}, "structure_relaxed_by_DFT": {"cell_angstrom": [[10.378, 0.0, 0.0], [-5.189, 8.988, 0.0], [0.0, 0.0, 29.617]], "elements": ["Ta", "Ta", "Ta", "Ta", "N", "N", "N", "N", "N", "N", "N", "N", "N", "N", "N", "N", "Ta", "Ta", "Ta", "Ta", "Ta", "Ta", "Ta", "Ta", "Ta", "Ta", "Ta", "Ta", "N", "N", "N", "N", "N", "N", "N", "N", "N", "N", "N", "N", "Ta", "Ta", "Ta", "Ta", "Ta", "Ta", "Ta", "Ta", "Ta", "Ta", "Ta", "Ta", "N", "N", "N", "N", "N", "N", "N", "N", "N", "N", "N", "N", "Ta", "Ta", "Ta", "Ta", "Ta", "Ta", "Ta", "Ta", "Pb", "Pb", "Pb", "Pb", "Pb", "Pb", "Pb", "Pb", "Pb", "Pb", "Pb", "Pb", "Pb", "Pb", "Pb", "Pb", "Pb", "Pb", "Pb", "Pb", "Pb", "Pb", "Pb", "Pb", "Pb", "Pb", "Pb", "Pb", "Pb", "Pb", "Pb", "Pb", "Pb", "Pb", "Pb", "Pb"], "positions_angstrom": [[5.189, 8.987, 5.5], [7.783, 4.494, 5.5], [-0.0, 8.987, 5.5], [2.594, 4.494, 5.5], [-3.256, 8.987, 5.515], [-0.662, 4.494, 5.515], [1.933, 8.987, 5.515], [4.527, 4.494, 5.515], [1.628, 2.819, 5.515], [-0.967, 7.313, 5.515], [6.816, 2.819, 5.515], [4.222, 7.313, 5.515], [9.411, 1.674, 5.515], [6.817, 6.168, 5.515], [4.222, 1.674, 5.515], [1.628, 6.168, 5.515], [-0.0, 2.996, 6.701], [-2.595, 7.49, 6.701], [5.189, 2.996, 6.701], [2.594, 7.49, 6.701], [2.594, 1.498, 6.701], [-0.0, 5.992, 6.701], [7.783, 1.498, 6.701], [5.189, 5.992, 6.701], [0.0, 0.0, 8.281], [-2.594, 4.494, 8.281], [5.189, 0.0, 8.281], [2.594, 4.494, 8.281], [2.038, 0.0, 8.281], [-0.557, 4.494, 8.281], [7.227, 0.0, 8.281], [4.632, 4.494, 8.281], [1.576, 2.729, 8.281], [-1.019, 7.223, 8.281], [6.765, 2.729, 8.281], [4.17, 7.223, 8.281], [-1.019, 1.765, 8.281], [-3.613, 6.259, 8.281], [4.17, 1.765, 8.281], [1.576, 6.259, 8.281], [-0.003, 3.0, 9.714], [-2.593, 7.492, 9.712], [5.189, 2.996, 9.673], [2.593, 7.489, 9.714], [2.588, 1.492, 9.692], [-0.001, 5.995, 9.728], [7.791, 1.497, 9.692], [5.186, 6.0, 9.691], [5.186, 8.99, 11.222], [7.796, 4.504, 11.199], [0.002, 8.972, 11.192], [2.575, 4.504, 11.198], [-3.167, 8.983, 11.176], [-0.55, 4.503, 11.212], [2.036, 8.986, 11.166], [4.603, 4.486, 11.107], [1.571, 2.735, 11.168], [-1.023, 7.218, 11.211], [6.767, 2.755, 11.11], [4.169, 7.238, 11.176], [9.368, 1.761, 11.174], [6.766, 6.257, 11.161], [4.188, 1.747, 11.102], [1.567, 6.268, 11.208], [-0.004, 2.985, 12.626], [-2.622, 7.49, 12.625], [5.18, 2.996, 12.499], [2.603, 7.505, 12.63], [2.634, 1.522, 12.533], [-0.002, 6.001, 12.658], [7.744, 1.529, 12.541], [5.182, 5.946, 12.53], [3.429, 9.832, 15.148], [7.296, 4.233, 14.236], [10.328, 9.504, 14.218], [5.268, 7.2, 15.064], [13.425, 4.266, 14.251], [6.649, 10.128, 15.079], [12.026, 6.894, 15.376], [10.229, 4.143, 15.346], [8.726, 7.04, 15.357], [4.314, 11.533, 18.233], [7.745, 5.47, 18.246], [0.739, 11.536, 18.209], [6.043, 8.494, 18.271], [4.46, 5.501, 17.788], [7.818, 11.42, 17.909], [2.645, 8.551, 18.211], [11.359, 5.491, 18.299], [9.515, 8.493, 18.196], [11.191, 3.515, 21.049], [9.461, 6.511, 21.049], [7.732, 3.515, 21.049], [7.732, 9.506, 21.049], [6.002, 6.511, 21.049], [4.272, 3.515, 21.049], [4.272, 9.506, 21.049], [2.543, 6.511, 21.049], [0.813, 9.506, 21.049], [2.543, 10.505, 23.909], [6.002, 4.513, 23.909], [9.461, 10.505, 23.909], [4.272, 7.509, 23.909], [12.921, 4.513, 23.909], [6.002, 10.505, 23.909], [11.191, 7.509, 23.909], [9.461, 4.513, 23.909], [7.732, 7.509, 23.909]]}, "work_of_adhesion_is_capped": "The calculated work to part is larger than the metal's own work of cohesion, so the work of adhesion is the latter. The work to part is the interface's, and a margin of under about 0.1 J/m² doesn't settle which would break first.", "run_times": ["search of a film's placings with PET-MAD (108 atoms): 119 s on 16 vCPUs (AMD EPYC).", "r²SCAN+rVV10 relaxation of a slab, 5 runs (36 to 108 atoms): 72 to 1,921 s each on 16 vCPUs (Intel Xeon)."]}